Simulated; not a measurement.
{"formula": "Ca3Ag8Sn", "space_group": "R3m", "property": "relaxed structure and formation energy", "method": {"name": "r²SCAN", "program": "dft", "known_error": "On alloys and other crystals with few anions or none in our tests, it missed measured formation enthalpies by 0.05 eV per atom and volumes by 1.5% on average. Its competing phases and elements may have used any of our builds. Put on one zero, their energies agreed within 0.13 meV per atom in nine of ten, but about one magnetic run in fifty ended in another state."}, "notes": ["A learned potential took the relaxation's first steps, and DFT finished it. No distortion of lower symmetry was looked for, except any that an order of spins or orbitals brings, so the crystal may be unstable against one.", "The values with spin–orbit coupling rest on a further run, with no atom moved. All the others leave it out.", "The hull is built from a list of measured and predicted phases of these elements, in the same method. Most of those were relaxed by a learned potential and then loosely by DFT, which in a few left the potential's cell as it was.", "In our tests the cohesive energies of 22 transition metals missed by 0.4 eV per atom on average, and a compound carries its elements' errors in proportion.", "The states at the Fermi level are averaged over about 0.1 eV.", "A label such as Ca1 counts that element's sites, in the structure's order.", "The formation energy is relative to fcc Ca, fcc Ag and grey Sn.", "Our list of phases has no other structure of this formula, so none was compared.", "r²SCAN puts grey tin, the reference for Sn, about 0.1 eV per atom too far below white tin, the metal (against the real difference in Mehl et al., arXiv:2010.07168). So a metal's formation energy can be about 0.1 eV too high for each Sn atom, as our fit to measured intermetallics also finds, with a wide scatter. That changes its energy above the hull only where elemental Sn is a competing phase."], "structure": {"cell": {"a": 5.61, "c": 28.156}, "sites": [["Ca", "3a", 0, 0, 0], ["Ca", "3a", 0, 0, 0.1288], ["Ca", "3a", 0, 0, 0.5156], ["Ag", "3a", 0, 0, 0.319], ["Ag", "3a", 0, 0, 0.8188], ["Ag", "9b", 0.1662, 0.8338, 0.4028], ["Ag", "9b", 0.1679, 0.8321, 0.9012], ["Sn", "3a", 0, 0, 0.6356]], "relaxed_in": "r²SCAN", "before_relaxation": {"source": "a calculated one from the Alexandria database", "space_group": "R3m", "cell": {"a": 5.663, "c": 28.456}, "sites": [["Ca", "3a", 0, 0, 0], ["Ca", "3a", 0, 0, 0.1284], ["Ca", "3a", 0, 0, 0.5142], ["Ag", "3a", 0, 0, 0.3184], ["Ag", "3a", 0, 0, 0.8183], ["Ag", "9b", 0.1662, 0.8338, 0.4022], ["Ag", "9b", 0.1678, 0.8322, 0.9008], ["Sn", "3a", 0, 0, 0.6347]]}}, "values": {"formation_energy_eV_per_atom": -0.239, "energy_above_hull_meV_per_atom": 66, "cohesive_energy_eV_per_atom": 2.94, "band_gap_eV": 0.0, "states_at_fermi_level_per_eV_per_atom": 0.3, "unenhanced_sommerfeld_coefficient_mJ_per_K2_per_mol_of_atoms": 0.71, "density_g_per_cm3": 7.15, "volume_Å3_per_atom": 21.32, "magnetic_order": "none", "formation_energy_with_spin_orbit_eV_per_atom": -0.24, "band_gap_with_spin_orbit_eV": 0.0, "states_at_fermi_level_with_spin_orbit_per_eV_per_atom": 0.31, "dimensions_of_bonding": 3, "is_polar": true, "nearest_neighbours_Å": {"Ag–Ag": 2.78, "Ca–Ag": 3.17, "Ag–Sn": 3.26}, "neighbours": {"Ca1": "12 Ag (3 at 3.22, 3 at 3.26 and 6 at 3.42 Å), 3 Sn at 3.36 Å and 1 Ca at 3.63 Å", "Ca2": "12 Ag (6 at 3.27, 3 at 3.30 and 3 at 3.38 Å) and 4 Ca (3 at 3.57 and 1 at 3.63 Å)", "Ca3": "12 Ag (6 at 3.17, 3 at 3.35 and 3 at 3.56 Å), 1 Sn at 3.38 Å and 3 Ca at 3.57 Å", "Ag1": "6 Ag (3 at 2.86 and 3 at 2.87 Å), 3 Ca at 3.26 Å and 3 Sn at 3.27 Å [icosahedron]", "Ag2": "6 Ag at 2.84 Å and 6 Ca (3 at 3.30 and 3 at 3.35 Å) [icosahedron]", "Ag3": "6 Ag at 2.80 to 2.86 Å, 1 Sn at 3.26 Å and 5 Ca (2 at 3.27, 2 at 3.42 and 1 at 3.56 Å) [icosahedron]", "Ag4": "6 Ag at 2.78 to 2.87 Å, 4 Ca (2 at 3.17, 1 at 3.22 and 1 at 3.38 Å) and 2 Sn at 3.39 Å [icosahedron]", "Sn": "12 Ag (3 at 3.26, 3 at 3.27 and 6 at 3.39 Å) and 4 Ca (3 at 3.36 and 1 at 3.38 Å)"}, "lowest_mixture_of_other_formulas": [{"formula": "Ca2Ag7", "space_group": "Cmcm", "share_of_atoms": 0.75, "formation_energy_eV_per_atom": -0.218, "structure_is_from": "the Materials Project"}, {"formula": "CaAgSn", "space_group": "P-6m2", "share_of_atoms": 0.25, "formation_energy_eV_per_atom": -0.564, "structure_is_by_analogy": true}], "energy_above_that_mixture_meV_per_atom": 66}, "notes_on_the_results": {"notes": ["No lower state came from starting with parallel or opposed spins."]}, "run_times": {"relaxation_and_ground_state": ["The learned potential PET-MAD, first guess at the structure, which DFT may not use (12 atoms): 12 s on 4 vCPUs (Intel Xeon).", "r²SCAN single point, 10 runs (12 atoms): from 10 s (196 k-points, light settings) to 33 s (196 k-points, spin-polarised, light settings) on 4 vCPUs, summing to 3.7 min.", "r²SCAN single point, 2 runs (24 atoms, spin-polarised, light settings): 22 s (98 k-points) and 45 s (100 k-points) on 16 vCPUs (AMD EPYC).", "r²SCAN relaxation (12 atoms, 196 k-points, 4 steps): 15 s on 16 vCPUs (AMD EPYC).", "r²SCAN single point with band energies (12 atoms, 196 k-points, bands at 98 k-points): 20 s on 16 vCPUs (AMD EPYC).", "r²SCAN single point with density of states (12 atoms, 75 k-points, 600-point k-mesh for the density of states): 11 s on 16 vCPUs (AMD EPYC).", "r²SCAN+SOC single point with density of states (12 atoms, 75 k-points, 600-point k-mesh for the density of states): 35 s on 16 vCPUs (AMD EPYC).", "Together these used 55 vCPU-minutes."]}}